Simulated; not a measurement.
{"formula": "Ba10NiTi8NbO30", "space_group": "I4/mmm", "property": "orbital make-up of the electronic states", "method": {"name": "r²SCAN+U (U = 2.4 eV on Ni and 1.4 eV on Ti), with Löwdin's projections of the states", "program": "our DFT code", "known_error": "In our tests on eleven compounds of Cr to Ni, VASP's U, which acts on other orbitals than our DFT code's, gave the d states 1 to 9 points more of the valence edge, in one made the lowest empty state another band's, and moved the d states' centre up by up to 0.4 eV and the anion's p down by up to 0.6 in the five where those were compared, while another choice of orbitals often changes a share by 10 to 60% of itself."}, "notes": ["Our DFT code projects the states on free atoms' orbitals, made orthogonal by Löwdin's method, and our own script averages over energy, so counts and shares are approximate.", "A shell's centre is the mean energy of the middle 80% of its filled states, over all its element's atoms, and its marks are the means around their 10% and 90% points. Its count includes its share of the bonds, so a formally empty shell has one too.", "What a shell has below the lowest energy that is counted, as in the 2s bands of N, O and F, is left out, so its count can be short.", "Energies are from the Fermi level, and states are counted down to −12 eV, or −17 for Ba 5p. A shell may have gaps between its marks, so its centre is a mean and needn't be a level. Weight in a distant band can pull a mark far out, and the centre too.", "The U lowers the filled states of the shell that it acts on and raises the empty ones, so these figures depend on its size.", "Densities of states are of both spins, and are converged to about 5%, except beside narrow peaks and in dips. Those at the Fermi level are averaged over about 0.1 eV, so beside a steep edge they take in its tail.", "The rest of the states lies in shells that aren't named, such as most elements' outer s, or in no orbital, as between the atoms. Most metals' empty p shells aren't projected on, so their neighbours' counts and shares take in part of that weight.", "The empty d shell of Ba is projected on for the shares, and not for the counts.", "The d shell of Ba is wide enough to take in part of the neighbours' states, so its weight at the Fermi level can be too high.", "These states are calculated without spin–orbit coupling, which would split Ba 5p.", "The remaining notes are on the crystal's structure and ground state.", "r²SCAN+U can choose the wrong magnetic order, or give one to a crystal that really has none."], "caution": "The crystal's structure or ground state is in some doubt; see the notes after the results.", "structure": {"cell": {"a": 5.64, "c": 40.75}, "sites": [["Ba", "4d", 0, 0.5, 0.25], ["Ba", "8g", 0, 0.5, 0.0503], ["Ba", "8g", 0, 0.5, 0.1502], ["Ni", "2a", 0, 0, 0], ["Ti", "4e", 0, 0, 0.0977], ["Ti", "4e", 0, 0, 0.1976], ["Ti", "4e", 0, 0, 0.2975], ["Ti", "4e", 0, 0, 0.3973], ["Nb", "2b", 0, 0, 0.5], ["O", "4e", 0, 0, 0.0529], ["O", "4e", 0, 0, 0.1522], ["O", "4e", 0, 0, 0.2517], ["O", "4e", 0, 0, 0.3512], ["O", "4e", 0, 0, 0.4506], ["O", "8h", 0.2506, 0.2506, 0], ["O", "16m", 0.2503, 0.2503, 0.1006], ["O", "16m", 0.25, 0.25, 0.2002]], "relaxed_in": "r²SCAN+U (U = 2.4 eV on Ni and 1.4 eV on Ti)", "starting_structure": "a calculated one from the Materials Project"}, "values": {"filled_shells": {"Ba 5p": {"electrons_per_atom": 5.9, "centre_eV": -10.09, "lower_mark_eV": -10.5, "upper_mark_eV": -8.2}, "Ni 3d": {"electrons_per_atom": 8.1, "centre_eV": -3.25, "lower_mark_eV": -5.1, "upper_mark_eV": -1.0}, "Ti 3d": {"electrons_per_atom": 2.0, "centre_eV": -2.89, "lower_mark_eV": -4.1, "upper_mark_eV": -1.5}, "Nb 4d": {"electrons_per_atom": 2.7, "centre_eV": -3.49, "lower_mark_eV": -5.8, "upper_mark_eV": -2.1}, "O 2p": {"electrons_per_atom": 5.1, "centre_eV": -2.0, "lower_mark_eV": -3.9, "upper_mark_eV": -0.5}}, "states_at_the_fermi_level_per_eV_per_atom": 0.11, "mean_states_per_eV_per_atom_in_ranges_from_the_fermi_level": {"−1.5 to 0 eV": 0.91, "−0.3 to 0 eV": 0.39, "0 to 0.3 eV": 0.044, "0 to 1.5 eV": 0.013}, "shares_at_the_fermi_level_percent": {"O 2p": 93, "Ni 3d": 3, "Ba 5d": 1, "the rest": 2}, "states_at_the_fermi_level_per_eV_per_atom_of_its_element": {"Ba 5d": 0.007, "Ni 3d": 0.17, "Ti 3d": 0.001, "Nb 4d": 0.017, "O 2p": 0.17}}, "ground_state": {"method": "r²SCAN+U", "program": "our DFT code", "energy_above_hull_meV_per_atom": 15, "magnetic_order": "ferromagnetic", "kind_of_order_is_decided_in_this_method": false}, "notes_on_the_results": {"notes": ["Within 1.5 eV of the Fermi level the density of states, per eV and atom and averaged over about 0.1 eV, is highest (1.42) at −1.00 eV. It stays above half of that from −1.33 to −0.33 eV. Within 1.5 eV of the Fermi level it is lowest (0.000) at the upper end of that range.", "The remaining notes are on the crystal's structure and ground state.", "The magnetic order is undecided, since the lowest states are too close to rank with confidence.", "The electrons with a U may settle in several states, and this is the lowest that a search found in this cell.", "The ground state's Fermi level lies about 0.7 eV below a gap of about 1.7 eV, with 1 hole between them for every 50 atoms.", "The crystal comes out as a metal with its U, which suits insulators: a U favours moments, and an order of charges or orbitals that would open a gap can be missed."]}, "run_times": {"this_property": ["Our DFT code, r²SCAN+U single point with density of states, 4 runs (50 atoms, 12×12×12 k-mesh for the density of states, spin-polarised): from 13 min (7×7×7 k-mesh) to 35 min (10×10×10 k-mesh) on 32 vCPUs, summing to 95 min.", "Of these, the runs added for the analysis of the shells (methods run: r²SCAN+U) used 26 vCPU-hours.", "Of these, the runs added for the analysis of the Fermi level (methods run: r²SCAN+U) used 25 vCPU-hours.", "A calculation may also rest on runs that weren't added for it."]}}